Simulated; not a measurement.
{"formula": "NaPbB5O9", "space_group": "P2_1/c", "property": "effective masses", "method": {"name": "r²SCAN without spin–orbit coupling or phonons, as the bare bands' conductivity masses, averaged over each edge's carriers at 300 K", "program": "The DFT code and BoltzTraP2 26.3.1"}, "notes": ["A carrier's mass is the harmonic mean over directions.", "The distance to the next band is the least at one k-point, among the states within 0.1 eV of the edge.", "Spin–orbit coupling on its heavy atoms can change the masses markedly.", "Coordinates of k are in the reciprocal axes of the conventional cell.", "The remaining notes are on the crystal's structure and ground state.", "The gap in r²SCAN is typically 20 to 30% too narrow, by our tests.", "With spin–orbit coupling a gap in r²SCAN is usually too narrow, so it needn't be nearer the real one than the gap without."], "caution": "Some of these results are doubtful; see the notes after them.", "values": {"electron_mass_mₑ": 2.0, "electron_masses_by_direction_mₑ": {"along b": 1.2, "at 2° from c": 1.7, "at 2° from the normal to the bc plane": 18}, "electron_density_of_states_mass_mₑ": 2.8, "effective_density_of_conduction_states_at_300_K_per_cm3": 1.2e+20, "conduction_bottom_at": "Γ", "distance_to_the_next_conduction_band_eV": 0.21, "hole_mass_mₑ": 8.9, "hole_masses_by_direction_mₑ": {"at 2° from a": 5.4, "along b": 10, "at 2° from the normal to the ab plane": 19}, "hole_density_of_states_mass_mₑ": 10, "effective_density_of_valence_states_at_300_K_per_cm3": 8.1e+20, "valence_top_at": "near k = (0, 0, 0.33)", "distance_to_the_next_valence_band_eV": 0.0}, "structure": {"cell": {"a": 6.525, "b": 13.067, "c": 8.594, "beta": 104.74}, "sites": [["Na", "4e", 0.0351, 0.0886, 0.3704], ["Pb", "4e", 0.4107, 0.7112, 0.4442], ["B", "4e", 0.0449, 0.1516, 0.8535], ["B", "4e", 0.0806, 0.2455, 0.1178], ["B", "4e", 0.2934, 0.5516, 0.7538], ["B", "4e", 0.3349, 0.1129, 0.7257], ["B", "4e", 0.4105, 0.562, 0.1314], ["O", "4e", 0.0044, 0.6733, 0.4933], ["O", "4e", 0.0107, 0.7436, 0.7556], ["O", "4e", 0.0828, 0.5636, 0.7211], ["O", "4e", 0.2463, 0.1934, 0.6024], ["O", "4e", 0.267, 0.1287, 0.8706], ["O", "4e", 0.2722, 0.0139, 0.6492], ["O", "4e", 0.3334, 0.6526, 0.0731], ["O", "4e", 0.3715, 0.0426, 0.3181], ["O", "4e", 0.4309, 0.6264, 0.7312]], "relaxed_in": "r²SCAN", "starting_structure": "a measured one from the Crystallography Open Database"}, "ground_state": {"method": "r²SCAN", "program": "dft", "energy_above_hull_meV_per_atom": 0, "magnetic_order": "none"}, "notes_on_the_results": {"notes": ["With spin–orbit coupling the conduction bottom is at the zone-boundary point k = (0.5, 0, 0), so the electrons' masses may differ from these.", "The remaining notes are on the crystal's structure and ground state.", "The ground state's band edges weren't searched for again with spin–orbit coupling, so its gap with that may be too wide."], "on_the_method": {"known_error": "We have no test on bands as narrow as its holes', whose masses depend strongly on the functional, and whose real carriers often hop as small polarons."}}, "run_times": {"this_property": ["r²SCAN single point with band energies, 7 runs (64 atoms, 20 k-points): from 11 s (bands at 2 k-points) to 3.0 min (bands at 320 k-points) on 16 vCPUs (AMD EPYC), summing to 9.5 min.", "BoltzTraP2, band interpolation and Boltzmann transport (64 atoms, 12 bands, 710 irreducible k-points): 20 s on 4 vCPUs (AMD EPYC).", "Together these used 2.6 vCPU-hours."]}}